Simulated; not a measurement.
{"formula": "Nd3NiGaSe7", "space_group": "P6_3", "property": "magnetic ground state among collinear orders", "method": {"name": "r²SCAN", "program": "our DFT code", "known_error": "On insulators without a U in our tests, it told rightly whether a magnet has a net moment or is an antiferromagnet in 124 of 135, missed measured ordered moments by 0.4 μB on average, and gave an order to 9 of 22 that really have none. Its competing phases and elements may have used any of our builds. Put on one zero, their energies agreed within 0.13 meV per atom in nine of ten, but about one magnetic run in fifty ended in another state."}, "notes": ["The moments are spins alone, and a site's is that within a sphere whose radius is about 0.4 of its atom's shortest bond.", "Nd is calculated as trivalent, with its 4f electrons held in the core, so their moment and levels are left out. Its PAW file is pslibrary's, regenerated with an added f projector that was set by agreement with VASP."], "caution": "Some of these results are doubtful; see the notes after them.", "values": {"magnetic_order_without_4f_moments": "antiferromagnetic", "kind_of_order_is_decided_in_this_method": true, "net_moment_without_4f_moments_μB_per_formula_unit": 0.0, "site_moments_without_4f_moments_μB": {"Ni": [1.35, -1.35]}, "list_of_orders": [{"order": "the ground state's order (spins opposed in all of the Ni–Ni pairs at 3.28 Å and 2/3 at 10.24 Å)", "energy_meV_per_magnetic_atom": -21}, {"order": "spins opposed in all of the Ni–Ni pairs at 3.28 Å and none at 10.24 Å", "energy_meV_per_magnetic_atom": -21}, {"order": "spins opposed in half of the Ni–Ni pairs at 3.28 Å and none at 10.24 Å", "energy_meV_per_magnetic_atom": -11.2}, {"order": "spins opposed in half of the Ni–Ni pairs at 3.28 Å and 2/3 at 10.24 Å", "energy_meV_per_magnetic_atom": -11.0}, {"order": "parallel spins", "energy_meV_per_magnetic_atom": 0}]}, "structure": {"cell": {"a": 10.238, "c": 6.559}, "sites": [["Nd", "6c", 0.1628, 0.3763, 0], ["Ni", "2a", 0, 0, 0.1744], ["Ga", "2b", "1/3", "2/3", 0.5797], ["Se", "2b", "1/3", "2/3", 0.2163], ["Se", "6c", 0.086, 0.5611, 0.7246], ["Se", "6c", 0.1018, 0.23, 0.4101]], "relaxed_in": "r²SCAN", "starting_structure": "a calculated one from the Materials Project"}, "ground_state": {"method": "r²SCAN", "program": "our DFT code", "energy_above_hull_meV_per_atom": 0}, "notes_on_the_results": {"notes": ["By their coarse meshes of k-points, the list's energies can be several meV off.", "Spins are opposed in all of the Ni–Ni pairs at 3.28 Å. The spins form alternating (102) layers, 3.1 Å apart.", "This is the lowest state found from seven collinear starts. The list's distances and energies, per Ni, are from rougher runs with fewer k-points, on the structure relaxed from parallel spins. With the full k-points, and relaxed only where that promised a gain, this state lies 21 meV per Ni below parallel spins. Relaxing this order promised next to no gain, so its structure is the one to which the parallel start relaxed. The list leaves out further states, from −2.1 up.", "Without a U, the gap in r²SCAN of a compound with moments on an open d shell can be several times too narrow."]}}